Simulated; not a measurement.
{"material": "amorphous Sn₀.₆Sr₀.₄O₁.₆ on 4H-SiC", "family": "amorphous insulators on GaN and silicon carbide", "design": {"channel": "4H-SiC", "host": "Sn", "guest": "Sr", "share": 0.4, "nitrogen": 0}, "what": "one periodic stack of amorphous Sn₀.₆Sr₀.₄O₁.₆ and 4H-SiC(0001), with two interfaces", "formula": "Sn23Sr15C120H24O73Si120", "method": "Quenched from the melt with the learned potential PET-MAD, and partly relaxed in r²SCAN with the channel's inner planes held. The barriers use this stack's line-up, HSE06 edges for the channel, and dielectric-dependent PBE0 edges for the vibrating glass. The channel is two mirrored halves, whose backs are capped with hydrogen and face each other across a gap.", "check_against_measurements": {"summary": "Barriers for holes were compared with 18 photoemission values from three groups, mostly of simple oxides on GaN. A change of insulator within one group's values was 0.63 eV off, against 1.03 eV for predicting no change, but among the metal oxides alone it was hardly better than predicting no change. Barriers for electrons failed the same check (1.6 eV off, no better than no change), and oxynitrides, the interface's own dipole and the other properties are unchecked.", "properties": {"barrier for holes": {"bar": "missed, with an error in a change of 0.63 eV, where 0.5 was allowed and predicting no change gives 1.03", "least_change_taken_as_resolved": "0.65 eV"}}, "failed": {"barrier for electrons": "an error in a change of 1.63 eV, against a bar of 0.50 and 1.60 for predicting no change"}}, "known_limit": "Against 12 measured cases on GaN and SiC, ten of this method's conduction edges were within about 0.8 eV, as often high as low. MgO's was about 3 eV too low, and that of an oxide of Al and Ti 1.5 eV too high. So a change in the barrier for electrons between insulators was no better than predicting none.", "caveats": ["By our own rule, a cell is partly crystallised if its cations' strongest Bragg peak is over half a perfect crystal's. Glassy ones have 0.15 to 0.4 of it, and some lie between.", "The hybrid's gaps of these glasses can miss those of real films by about 2 eV either way. Silica's is 9.9 eV against a measured 8.9 (Afanas'ev and Stesmans, 2000), and MgO's barriers on GaN are 2.3 eV for holes and 0.1 for electrons, against a measured 1.2 and 2.8 (Supardan and colleagues, 2019)."], "quench_ps": 13.8, "partly_crystallised": false, "strongest_bragg_peak_of_the_cations": 0.251, "barriers_ev": {"electrons": -1.866, "holes": 2.886}, "r2scan_gap_at_one_k_point_ev": 0.792, "largest_force_left_ev_angstrom": 0.35, "structure_from_learned_potential": {"lattice_angstrom": [[9.228, 5.328, 0.0], [-9.228, 5.328, 0.0], [0.0, 0.0, 47.072]], "sites_fractional": [["Si", 0.0011, 0.507, 0.5836], ["Si", 0.1645, 0.8351, 0.5827], ["Si", 0.9974, 0.0023, 0.5822], ["Si", 0.1654, 0.3368, 0.5822], ["Si", 0.3282, 0.6677, 0.5812], ["Si", 0.3314, 0.1687, 0.5824], ["Si", 0.4963, 0.4994, 0.5813], ["Si", 0.6613, 0.8328, 0.5833], ["Si", 0.4947, 0.0036, 0.5813], ["Si", 0.6672, 0.3334, 0.5823], ["Si", 0.8277, 0.6632, 0.5821], ["Si", 0.8253, 0.1612, 0.5834], ["C", 0.1641, 0.6696, 0.5681], ["C", 0.3287, 0.0018, 0.5685], ["C", 0.1645, 0.1689, 0.5689], ["C", 0.3311, 0.5012, 0.5684], ["C", 0.4977, 0.8355, 0.569], ["C", 0.4997, 0.3335, 0.5689], ["C", 0.6633, 0.6678, 0.569], ["C", 0.8293, 0.998, 0.5693], ["C", 0.6647, 0.1674, 0.5685], ["C", 0.8324, 0.5003, 0.5688], ["C", 0.996, 0.8334, 0.5698], ["C", 0.9955, 0.3336, 0.5706], ["Si", 0.1659, 0.6671, 0.5286], ["Si", 0.3324, 0.0002, 0.5287], ["Si", 0.1663, 0.167, 0.5289], ["Si", 0.3328, 0.5, 0.5286], ["Si", 0.4999, 0.8338, 0.5289], ["Si", 0.5001, 0.3331, 0.5288], ["Si", 0.6662, 0.6673, 0.5289], ["Si", 0.8324, 0.9995, 0.5291], ["Si", 0.6667, 0.1671, 0.5287], ["Si", 0.8334, 0.5, 0.5289], ["Si", 0.9993, 0.8332, 0.5292], ["Si", 0.9988, 0.3333, 0.5296], ["C", 0.1667, 0.5, 0.5154], ["C", 0.3333, 0.8333, 0.5154], ["C", 0.1667, 1.0, 0.5154], ["C", 0.3333, 0.3333, 0.5154], ["C", 0.5, 0.6667, 0.5154], ["C", 0.5, 0.1667, 0.5154], ["C", 0.6667, 0.5, 0.5154], ["C", 0.8333, 0.8333, 0.5154], ["C", 0.6667, 1.0, 0.5154], ["C", 0.8333, 0.3333, 0.5154], ["C", 0.0, 0.6667, 0.5154], ["C", 0.0, 0.1667, 0.5154], ["Si", 0.1667, 0.5, 0.4752], ["Si", 0.3333, 0.8333, 0.4752], ["Si", 0.1667, 1.0, 0.4752], ["Si", 0.3333, 0.3333, 0.4752], ["Si", 0.5, 0.6667, 0.4752], ["Si", 0.5, 0.1667, 0.4752], ["Si", 0.6667, 0.5, 0.4752], ["Si", 0.8333, 0.8333, 0.4752], ["Si", 0.6667, 1.0, 0.4752], ["Si", 0.8333, 0.3333, 0.4752], ["Si", 0.0, 0.6667, 0.4752], ["Si", 0.0, 0.1667, 0.4752], ["C", 0.1667, 0.6667, 0.4618], ["C", 0.3333, 0.0, 0.4618], ["C", 0.1667, 0.1667, 0.4618], ["C", 0.3333, 0.5, 0.4618], ["C", 0.5, 0.8333, 0.4618], ["C", 0.5, 0.3333, 0.4618], ["C", 0.6667, 0.6667, 0.4618], ["C", 0.8333, 0.0, 0.4618], ["C", 0.6667, 0.1667, 0.4618], ["C", 0.8333, 0.5, 0.4618], ["C", 0.0, 0.8333, 0.4618], ["C", 0.0, 0.3333, 0.4618], ["Si", 0.1667, 0.6667, 0.4217], ["Si", 0.3333, 0.0, 0.4217], ["Si", 0.1667, 0.1667, 0.4217], ["Si", 0.3333, 0.5, 0.4217], ["Si", 0.5, 0.8333, 0.4217], ["Si", 0.5, 0.3333, 0.4217], ["Si", 0.6667, 0.6667, 0.4217], ["Si", 0.8333, 0.0, 0.4217], ["Si", 0.6667, 0.1667, 0.4217], ["Si", 0.8333, 0.5, 0.4217], ["Si", 0.0, 0.8333, 0.4217], ["Si", 0.0, 0.3333, 0.4217], ["C", 1.0, 0.5, 0.4084], ["C", 0.1667, 0.8333, 0.4084], ["C", 0.0, 0.0, 0.4084], ["C", 0.1667, 0.3333, 0.4084], ["C", 0.3333, 0.6667, 0.4084], ["C", 0.3333, 0.1667, 0.4084], ["C", 0.5, 0.5, 0.4084], ["C", 0.6667, 0.8333, 0.4084], ["C", 0.5, 1.0, 0.4084], ["C", 0.6667, 0.3333, 0.4084], ["C", 0.8333, 0.6667, 0.4084], ["C", 0.8333, 0.1667, 0.4084], ["Si", 1.0, 0.5, 0.3682], ["Si", 0.1667, 0.8333, 0.3682], ["Si", 0.0, 0.0, 0.3682], ["Si", 0.1667, 0.3333, 0.3682], ["Si", 0.3333, 0.6667, 0.3682], ["Si", 0.3333, 0.1667, 0.3682], ["Si", 0.5, 0.5, 0.3682], ["Si", 0.6667, 0.8333, 0.3682], ["Si", 0.5, 1.0, 0.3682], ["Si", 0.6667, 0.3333, 0.3682], ["Si", 0.8333, 0.6667, 0.3682], ["Si", 0.8333, 0.1667, 0.3682], ["C", 0.1667, 0.6667, 0.3548], ["C", 0.3333, 0.0, 0.3548], ["C", 0.1667, 0.1667, 0.3548], ["C", 0.3333, 0.5, 0.3548], ["C", 0.5, 0.8333, 0.3548], ["C", 0.5, 0.3333, 0.3548], ["C", 0.6667, 0.6667, 0.3548], ["C", 0.8333, 0.0, 0.3548], ["C", 0.6667, 0.1667, 0.3548], ["C", 0.8333, 0.5, 0.3548], ["C", 0.0, 0.8333, 0.3548], ["C", 0.0, 0.3333, 0.3548], ["H", 0.1667, 0.6667, 0.3321], ["H", 0.3333, 0.0, 0.3321], ["H", 0.1667, 0.1667, 0.3321], ["H", 0.3333, 0.5, 0.3321], ["H", 0.5, 0.8333, 0.3321], ["H", 0.5, 0.3333, 0.3321], ["H", 0.6667, 0.6667, 0.3321], ["H", 0.8333, 0.0, 0.3321], ["H", 0.6667, 0.1667, 0.3321], ["H", 0.8333, 0.5, 0.3321], ["H", 0.0, 0.8333, 0.3321], ["H", 0.0, 0.3333, 0.3321], ["Si", 0.0048, 0.5047, 0.0003], ["Si", 0.1695, 0.8354, 0.9976], ["Si", 0.9985, 0.9985, 0.9987], ["Si", 0.1697, 0.3375, 0.0016], ["Si", 0.3352, 0.6694, 0.0014], ["Si", 0.34, 0.168, 0.9992], ["Si", 0.5011, 0.5004, 1.0], ["Si", 0.6683, 0.8347, 0.9992], ["Si", 0.5047, 0.0059, 0.9988], ["Si", 0.6721, 0.3374, 0.9998], ["Si", 0.8339, 0.6695, 0.9985], ["Si", 0.8383, 0.1693, 0.9994], ["C", 0.1691, 0.67, 0.0139], ["C", 0.3368, 0.0021, 0.0128], ["C", 0.169, 0.1669, 0.0118], ["C", 0.3355, 0.5019, 0.0143], ["C", 0.5034, 0.8378, 0.0127], ["C", 0.5032, 0.3345, 0.0135], ["C", 0.6677, 0.6681, 0.013], ["C", 0.8349, 0.001, 0.0132], ["C", 0.6714, 0.17, 0.013], ["C", 0.8368, 0.5046, 0.0127], ["C", 0.0009, 0.8347, 0.0124], ["C", 0.0027, 0.3361, 0.0139], ["Si", 0.1669, 0.6676, 0.0534], ["Si", 0.3339, 0.0003, 0.0528], ["Si", 0.1669, 0.166, 0.0529], ["Si", 0.3337, 0.5003, 0.0539], ["Si", 0.5008, 0.8346, 0.0531], ["Si", 0.5006, 0.3332, 0.0533], ["Si", 0.6672, 0.6671, 0.053], ["Si", 0.8335, 0.9998, 0.0531], ["Si", 0.6672, 0.167, 0.053], ["Si", 0.8339, 0.5012, 0.0531], ["Si", 1.0, 0.8335, 0.0526], ["Si", 0.0002, 0.3338, 0.0536], ["C", 0.1667, 0.5, 0.0667], ["C", 0.3333, 0.8333, 0.0667], ["C", 0.1667, 1.0, 0.0667], ["C", 0.3333, 0.3333, 0.0667], ["C", 0.5, 0.6667, 0.0667], ["C", 0.5, 0.1667, 0.0667], ["C", 0.6667, 0.5, 0.0667], ["C", 0.8333, 0.8333, 0.0667], ["C", 0.6667, 1.0, 0.0667], ["C", 0.8333, 0.3333, 0.0667], ["C", 0.0, 0.6667, 0.0667], ["C", 0.0, 0.1667, 0.0667], ["Si", 0.1667, 0.5, 0.107], ["Si", 0.3333, 0.8333, 0.107], ["Si", 0.1667, 1.0, 0.107], ["Si", 0.3333, 0.3333, 0.107], ["Si", 0.5, 0.6667, 0.107], ["Si", 0.5, 0.1667, 0.107], ["Si", 0.6667, 0.5, 0.107], ["Si", 0.8333, 0.8333, 0.107], ["Si", 0.6667, 1.0, 0.107], ["Si", 0.8333, 0.3333, 0.107], ["Si", 0.0, 0.6667, 0.107], ["Si", 0.0, 0.1667, 0.107], ["C", 0.1667, 0.6667, 0.1204], ["C", 0.3333, 0.0, 0.1204], ["C", 0.1667, 0.1667, 0.1204], ["C", 0.3333, 0.5, 0.1204], ["C", 0.5, 0.8333, 0.1204], ["C", 0.5, 0.3333, 0.1204], ["C", 0.6667, 0.6667, 0.1204], ["C", 0.8333, 0.0, 0.1204], ["C", 0.6667, 0.1667, 0.1204], ["C", 0.8333, 0.5, 0.1204], ["C", 0.0, 0.8333, 0.1204], ["C", 0.0, 0.3333, 0.1204], ["Si", 0.1667, 0.6667, 0.1605], ["Si", 0.3333, 0.0, 0.1605], ["Si", 0.1667, 0.1667, 0.1605], ["Si", 0.3333, 0.5, 0.1605], ["Si", 0.5, 0.8333, 0.1605], ["Si", 0.5, 0.3333, 0.1605], ["Si", 0.6667, 0.6667, 0.1605], ["Si", 0.8333, 0.0, 0.1605], ["Si", 0.6667, 0.1667, 0.1605], ["Si", 0.8333, 0.5, 0.1605], ["Si", 0.0, 0.8333, 0.1605], ["Si", 0.0, 0.3333, 0.1605], ["C", 1.0, 0.5, 0.1737], ["C", 0.1667, 0.8333, 0.1737], ["C", 0.0, 0.0, 0.1737], ["C", 0.1667, 0.3333, 0.1737], ["C", 0.3333, 0.6667, 0.1737], ["C", 0.3333, 0.1667, 0.1737], ["C", 0.5, 0.5, 0.1737], ["C", 0.6667, 0.8333, 0.1737], ["C", 0.5, 1.0, 0.1737], ["C", 0.6667, 0.3333, 0.1737], ["C", 0.8333, 0.6667, 0.1737], ["C", 0.8333, 0.1667, 0.1737], ["Si", 1.0, 0.5, 0.214], ["Si", 0.1667, 0.8333, 0.214], ["Si", 0.0, 0.0, 0.214], ["Si", 0.1667, 0.3333, 0.214], ["Si", 0.3333, 0.6667, 0.214], ["Si", 0.3333, 0.1667, 0.214], ["Si", 0.5, 0.5, 0.214], ["Si", 0.6667, 0.8333, 0.214], ["Si", 0.5, 1.0, 0.214], ["Si", 0.6667, 0.3333, 0.214], ["Si", 0.8333, 0.6667, 0.214], ["Si", 0.8333, 0.1667, 0.214], ["C", 0.1667, 0.6667, 0.2274], ["C", 0.3333, 0.0, 0.2274], ["C", 0.1667, 0.1667, 0.2274], ["C", 0.3333, 0.5, 0.2274], ["C", 0.5, 0.8333, 0.2274], ["C", 0.5, 0.3333, 0.2274], ["C", 0.6667, 0.6667, 0.2274], ["C", 0.8333, 0.0, 0.2274], ["C", 0.6667, 0.1667, 0.2274], ["C", 0.8333, 0.5, 0.2274], ["C", 0.0, 0.8333, 0.2274], ["C", 0.0, 0.3333, 0.2274], ["H", 0.1667, 0.6667, 0.2501], ["H", 0.3333, 0.0, 0.2501], ["H", 0.1667, 0.1667, 0.2501], ["H", 0.3333, 0.5, 0.2501], ["H", 0.5, 0.8333, 0.2501], ["H", 0.5, 0.3333, 0.2501], ["H", 0.6667, 0.6667, 0.2501], ["H", 0.8333, 0.0, 0.2501], ["H", 0.6667, 0.1667, 0.2501], ["H", 0.8333, 0.5, 0.2501], ["H", 0.0, 0.8333, 0.2501], ["H", 0.0, 0.3333, 0.2501], ["Sr", 0.1884, 0.4991, 0.8771], ["Sr", 0.1232, 0.1216, 0.7766], ["O", 0.676, 0.338, 0.6175], ["O", 0.0819, 0.7498, 0.6738], ["Sr", 0.5489, 0.5224, 0.8822], ["O", 0.4947, 0.4951, 0.616], ["O", 0.7189, 0.5426, 0.786], ["O", 0.8287, 0.8536, 0.8482], ["Sn", 0.8135, 0.8203, 0.9381], ["Sr", 0.4071, 0.5876, 0.6554], ["Sr", 0.1858, 0.9268, 0.9178], ["O", 0.1745, 0.0223, 0.7313], ["Sr", 0.4103, 0.6764, 0.7421], ["Sn", 0.0835, 0.089, 0.7031], ["Sn", 0.3244, 0.4756, 0.8083], ["O", 0.7137, 0.2511, 0.9096], ["O", 0.4054, 0.4323, 0.774], ["O", 0.4349, 0.9805, 0.7267], ["Sr", 0.6891, 0.8842, 0.8019], ["O", 0.4722, 0.9155, 0.807], ["O", 0.9412, 0.3881, 0.7121], ["O", 0.6683, 0.833, 0.9643], ["O", 0.0194, 0.4402, 0.8361], ["O", 0.5654, 0.9138, 0.8748], ["Sn", 0.985, 0.5952, 0.7037], ["O", 0.7858, 0.5505, 0.8705], ["O", 0.5718, 0.2033, 0.8442], ["O", 0.6573, 0.7521, 0.9058], ["O", 0.8213, 0.1302, 0.8594], ["O", 0.5147, 0.0194, 0.9639], ["O", 0.6812, 0.3438, 0.9651], ["O", 0.0754, 0.2324, 0.6728], ["Sn", 0.5049, 0.1075, 0.8059], ["O", 0.6682, 0.1003, 0.6734], ["O", 0.1467, 0.8342, 0.7778], ["O", 0.3404, 0.4961, 0.7045], ["O", 0.8009, 0.1375, 0.6177], ["O", 0.4922, 0.4936, 0.9659], ["O", 0.4422, 0.0353, 0.9078], ["Sn", 0.2378, 0.8805, 0.7397], ["O", 0.8864, 0.8691, 0.7721], ["Sr", 0.2149, 0.7458, 0.8212], ["Sn", 0.131, 0.3984, 0.7032], ["Sn", 0.9642, 0.2393, 0.8279], ["O", 0.1723, 0.6785, 0.7267], ["O", 0.4048, 0.8266, 0.6607], ["O", 0.1653, 0.2758, 0.8199], ["Sr", 0.696, 0.1388, 0.732], ["O", 0.8831, 0.9229, 0.6997], ["O", 0.8513, 0.1745, 0.9651], ["O", 0.7927, 0.4965, 0.6801], ["Sr", 0.8603, 0.5087, 0.9255], ["O", 0.4964, 0.3399, 0.6686], ["O", 0.1315, 0.5252, 0.6695], ["Sn", 0.543, 0.1904, 0.9384], ["O", 0.3394, 0.5058, 0.9174], ["O", 0.1729, 0.052, 0.669], ["O", 0.3817, 0.174, 0.7876], ["Sn", 0.608, 0.4814, 0.7005], ["Sr", 0.877, 0.3273, 0.6527], ["Sn", 0.1887, 0.6995, 0.6432], ["Sr", 0.7914, 0.436, 0.8275], ["O", 0.3573, 0.1778, 0.9638], ["O", 0.1626, 0.8358, 0.6174], ["O", 0.1716, 0.1832, 0.9203], ["O", 0.1979, 0.6728, 0.9119], ["O", 0.316, 0.6606, 0.6154], ["O", 0.8112, 0.647, 0.6168], ["Sn", 0.9991, 0.1832, 0.9378], ["O", 0.4055, 0.5525, 0.8455], ["O", 0.929, 0.7843, 0.9081], ["O", 0.1717, 0.8379, 0.9642], ["O", 0.6129, 0.6197, 0.7295], ["O", 0.6511, 0.8302, 0.6189], ["Sn", 0.7818, 0.8146, 0.7343], ["O", 0.0124, 0.5271, 0.618], ["O", 0.0114, 0.507, 0.9657], ["O", 0.0285, 0.3623, 0.9173], ["Sn", 0.7584, 0.9286, 0.8789], ["O", 0.664, 0.2582, 0.7823], ["Sr", 0.4146, 0.0688, 0.6753], ["O", 0.5036, 0.3346, 0.9164], ["Sn", 0.6075, 0.9677, 0.6408], ["O", 0.3276, 0.1727, 0.6172], ["O", 0.8778, 0.1238, 0.7947], ["O", 0.0816, 0.2283, 0.7308], ["Sn", 0.3494, 0.3451, 0.939], ["O", 0.0031, 0.0128, 0.6173], ["Sn", 0.1684, 0.1794, 0.6383], ["Sr", 0.4772, 0.822, 0.9279], ["O", 0.8272, 0.6712, 0.9634], ["O", 0.6607, 0.8951, 0.7477], ["Sn", 0.9243, 0.7059, 0.7786], ["O", 0.5769, 0.3285, 0.7288], ["O", 0.286, 0.6111, 0.7885], ["O", 0.4888, 0.0146, 0.6156], ["O", 0.6504, 0.6308, 0.6679], ["Sn", 0.1787, 0.5312, 0.9411], ["Sn", 0.9386, 0.7533, 0.8633], ["Sn", 0.6452, 0.4808, 0.6395], ["O", 0.1731, 0.3456, 0.9659], ["Sn", 0.6056, 0.1168, 0.8787], ["O", 0.337, 0.6664, 0.9669], ["Sn", 0.55, 0.3653, 0.7689], ["Sr", 0.9156, 0.8188, 0.6539], ["O", 0.8529, 0.0126, 0.9158], ["O", 0.9839, 0.9958, 0.9632], ["O", 0.9079, 0.6867, 0.7337], ["O", 0.9567, 0.6913, 0.8197], ["O", 0.1726, 0.3416, 0.6173], ["O", 0.1474, 0.8445, 0.8637]]}, "structure_after_r2scan": {"lattice_angstrom": [[9.228, 5.328, 0.0], [-9.228, 5.328, 0.0], [0.0, 0.0, 47.072]], "sites_fractional": [["Si", 0.0029, 0.5051, 0.5841], ["Si", 0.1647, 0.832, 0.583], ["Si", 0.9977, 0.9984, 0.5823], ["Si", 0.1636, 0.3323, 0.5827], ["Si", 0.3299, 0.6647, 0.5817], ["Si", 0.3338, 0.1676, 0.5817], ["Si", 0.4953, 0.4969, 0.5812], ["Si", 0.6619, 0.8305, 0.5833], ["Si", 0.4949, 0.0006, 0.5811], ["Si", 0.6697, 0.3301, 0.5811], ["Si", 0.8273, 0.6599, 0.5817], ["Si", 0.8263, 0.1594, 0.5828], ["C", 0.166, 0.6675, 0.5687], ["C", 0.3286, 0.9991, 0.5687], ["C", 0.1646, 0.166, 0.569], ["C", 0.33, 0.4978, 0.5688], ["C", 0.4978, 0.8325, 0.5692], ["C", 0.5017, 0.3329, 0.5687], ["C", 0.6628, 0.6653, 0.5691], ["C", 0.8304, 0.9958, 0.5694], ["C", 0.6647, 0.1637, 0.568], ["C", 0.8346, 0.4987, 0.5686], ["C", 0.9963, 0.8304, 0.57], ["C", 0.9958, 0.332, 0.5708], ["Si", 0.1663, 0.6668, 0.5288], ["Si", 0.3322, 0.9995, 0.5287], ["Si", 0.1661, 0.1665, 0.5288], ["Si", 0.3326, 0.4994, 0.5286], ["Si", 0.4998, 0.8331, 0.5289], ["Si", 0.5005, 0.3332, 0.5286], ["Si", 0.666, 0.6669, 0.5288], ["Si", 0.8326, 0.999, 0.529], ["Si", 0.6666, 0.1664, 0.5284], ["Si", 0.8342, 0.4998, 0.5287], ["Si", 0.9994, 0.8327, 0.5291], ["Si", 0.9989, 0.3332, 0.5295], ["C", 0.1667, 0.5, 0.5154], ["C", 0.3333, 0.8333, 0.5154], ["C", 0.1667, 1.0, 0.5154], ["C", 0.3333, 0.3333, 0.5154], ["C", 0.5, 0.6667, 0.5154], ["C", 0.5, 0.1667, 0.5154], ["C", 0.6667, 0.5, 0.5154], ["C", 0.8333, 0.8333, 0.5154], ["C", 0.6667, 1.0, 0.5154], ["C", 0.8333, 0.3333, 0.5154], ["C", 0.0, 0.6667, 0.5154], ["C", 0.0, 0.1667, 0.5154], ["Si", 0.1667, 0.5, 0.4752], ["Si", 0.3333, 0.8333, 0.4752], ["Si", 0.1667, 1.0, 0.4752], ["Si", 0.3333, 0.3333, 0.4752], ["Si", 0.5, 0.6667, 0.4752], ["Si", 0.5, 0.1667, 0.4752], ["Si", 0.6667, 0.5, 0.4752], ["Si", 0.8333, 0.8333, 0.4752], ["Si", 0.6667, 1.0, 0.4752], ["Si", 0.8333, 0.3333, 0.4752], ["Si", 0.0, 0.6667, 0.4752], ["Si", 0.0, 0.1667, 0.4752], ["C", 0.1667, 0.6667, 0.4618], ["C", 0.3333, 0.0, 0.4618], ["C", 0.1667, 0.1667, 0.4618], ["C", 0.3333, 0.5, 0.4618], ["C", 0.5, 0.8333, 0.4618], ["C", 0.5, 0.3333, 0.4618], ["C", 0.6667, 0.6667, 0.4618], ["C", 0.8333, 0.0, 0.4618], ["C", 0.6667, 0.1667, 0.4618], ["C", 0.8333, 0.5, 0.4618], ["C", 0.0, 0.8333, 0.4618], ["C", 0.0, 0.3333, 0.4618], ["Si", 0.1667, 0.6667, 0.4217], ["Si", 0.3333, 0.0, 0.4217], ["Si", 0.1667, 0.1667, 0.4217], ["Si", 0.3333, 0.5, 0.4217], ["Si", 0.5, 0.8333, 0.4217], ["Si", 0.5, 0.3333, 0.4217], ["Si", 0.6667, 0.6667, 0.4217], ["Si", 0.8333, 0.0, 0.4217], ["Si", 0.6667, 0.1667, 0.4217], ["Si", 0.8333, 0.5, 0.4217], ["Si", 0.0, 0.8333, 0.4217], ["Si", 0.0, 0.3333, 0.4217], ["C", 1.0, 0.5, 0.4084], ["C", 0.1667, 0.8333, 0.4084], ["C", 0.0, 0.0, 0.4084], ["C", 0.1667, 0.3333, 0.4084], ["C", 0.3333, 0.6667, 0.4084], ["C", 0.3333, 0.1667, 0.4084], ["C", 0.5, 0.5, 0.4084], ["C", 0.6667, 0.8333, 0.4084], ["C", 0.5, 1.0, 0.4084], ["C", 0.6667, 0.3333, 0.4084], ["C", 0.8333, 0.6667, 0.4084], ["C", 0.8333, 0.1667, 0.4084], ["Si", 1.0, 0.5, 0.3682], ["Si", 0.1667, 0.8333, 0.3682], ["Si", 0.0, 0.0, 0.3682], ["Si", 0.1667, 0.3333, 0.3682], ["Si", 0.3333, 0.6667, 0.3682], ["Si", 0.3333, 0.1667, 0.3682], ["Si", 0.5, 0.5, 0.3682], ["Si", 0.6667, 0.8333, 0.3682], ["Si", 0.5, 1.0, 0.3682], ["Si", 0.6667, 0.3333, 0.3682], ["Si", 0.8333, 0.6667, 0.3682], ["Si", 0.8333, 0.1667, 0.3682], ["C", 0.1667, 0.6667, 0.3548], ["C", 0.3333, 0.0, 0.3548], ["C", 0.1667, 0.1667, 0.3548], ["C", 0.3333, 0.5, 0.3548], ["C", 0.5, 0.8333, 0.3548], ["C", 0.5, 0.3333, 0.3548], ["C", 0.6667, 0.6667, 0.3548], ["C", 0.8333, 0.0, 0.3548], ["C", 0.6667, 0.1667, 0.3548], ["C", 0.8333, 0.5, 0.3548], ["C", 0.0, 0.8333, 0.3548], ["C", 0.0, 0.3333, 0.3548], ["H", 0.1667, 0.6667, 0.3321], ["H", 0.3333, 0.0, 0.3321], ["H", 0.1667, 0.1667, 0.3321], ["H", 0.3333, 0.5, 0.3321], ["H", 0.5, 0.8333, 0.3321], ["H", 0.5, 0.3333, 0.3321], ["H", 0.6667, 0.6667, 0.3321], ["H", 0.8333, 0.0, 0.3321], ["H", 0.6667, 0.1667, 0.3321], ["H", 0.8333, 0.5, 0.3321], ["H", 0.0, 0.8333, 0.3321], ["H", 0.0, 0.3333, 0.3321], ["Si", 0.0057, 0.5044, 0.0004], ["Si", 0.1687, 0.8342, 0.9983], ["Si", 0.9989, 0.9991, 0.9994], ["Si", 0.1695, 0.3373, 0.002], ["Si", 0.3346, 0.6686, 0.001], ["Si", 0.3385, 0.1675, 0.9996], ["Si", 0.501, 0.5003, 0.0], ["Si", 0.6677, 0.8343, 0.9997], ["Si", 0.5035, 0.0048, 0.9992], ["Si", 0.6719, 0.3373, 0.0002], ["Si", 0.8341, 0.6695, 0.9986], ["Si", 0.8364, 0.1687, 0.0002], ["C", 0.1694, 0.6695, 0.0139], ["C", 0.3358, 0.0016, 0.0127], ["C", 0.1688, 0.167, 0.0119], ["C", 0.3358, 0.502, 0.0141], ["C", 0.5025, 0.8369, 0.0125], ["C", 0.5028, 0.3343, 0.0133], ["C", 0.6676, 0.6676, 0.0129], ["C", 0.8345, 0.0006, 0.0133], ["C", 0.6699, 0.1694, 0.0131], ["C", 0.8372, 0.5044, 0.0125], ["C", 0.0008, 0.8346, 0.0124], ["C", 0.0023, 0.3356, 0.0138], ["Si", 0.167, 0.6673, 0.0535], ["Si", 0.3338, 0.0002, 0.053], ["Si", 0.1669, 0.166, 0.0531], ["Si", 0.3337, 0.5004, 0.0538], ["Si", 0.5005, 0.8343, 0.0531], ["Si", 0.5005, 0.3331, 0.0533], ["Si", 0.667, 0.6668, 0.0531], ["Si", 0.8333, 0.9996, 0.0533], ["Si", 0.6669, 0.1669, 0.0533], ["Si", 0.834, 0.5012, 0.0531], ["Si", 0.9998, 0.8333, 0.0528], ["Si", 0.0003, 0.3338, 0.0537], ["C", 0.1667, 0.5, 0.0667], ["C", 0.3333, 0.8333, 0.0667], ["C", 0.1667, 1.0, 0.0667], ["C", 0.3333, 0.3333, 0.0667], ["C", 0.5, 0.6667, 0.0667], ["C", 0.5, 0.1667, 0.0667], ["C", 0.6667, 0.5, 0.0667], ["C", 0.8333, 0.8333, 0.0667], ["C", 0.6667, 1.0, 0.0667], ["C", 0.8333, 0.3333, 0.0667], ["C", 0.0, 0.6667, 0.0667], ["C", 0.0, 0.1667, 0.0667], ["Si", 0.1667, 0.5, 0.107], ["Si", 0.3333, 0.8333, 0.107], ["Si", 0.1667, 1.0, 0.107], ["Si", 0.3333, 0.3333, 0.107], ["Si", 0.5, 0.6667, 0.107], ["Si", 0.5, 0.1667, 0.107], ["Si", 0.6667, 0.5, 0.107], ["Si", 0.8333, 0.8333, 0.107], ["Si", 0.6667, 1.0, 0.107], ["Si", 0.8333, 0.3333, 0.107], ["Si", 0.0, 0.6667, 0.107], ["Si", 0.0, 0.1667, 0.107], ["C", 0.1667, 0.6667, 0.1204], ["C", 0.3333, 0.0, 0.1204], ["C", 0.1667, 0.1667, 0.1204], ["C", 0.3333, 0.5, 0.1204], ["C", 0.5, 0.8333, 0.1204], ["C", 0.5, 0.3333, 0.1204], ["C", 0.6667, 0.6667, 0.1204], ["C", 0.8333, 0.0, 0.1204], ["C", 0.6667, 0.1667, 0.1204], ["C", 0.8333, 0.5, 0.1204], ["C", 0.0, 0.8333, 0.1204], ["C", 0.0, 0.3333, 0.1204], ["Si", 0.1667, 0.6667, 0.1605], ["Si", 0.3333, 0.0, 0.1605], ["Si", 0.1667, 0.1667, 0.1605], ["Si", 0.3333, 0.5, 0.1605], ["Si", 0.5, 0.8333, 0.1605], ["Si", 0.5, 0.3333, 0.1605], ["Si", 0.6667, 0.6667, 0.1605], ["Si", 0.8333, 0.0, 0.1605], ["Si", 0.6667, 0.1667, 0.1605], ["Si", 0.8333, 0.5, 0.1605], ["Si", 0.0, 0.8333, 0.1605], ["Si", 0.0, 0.3333, 0.1605], ["C", 1.0, 0.5, 0.1737], ["C", 0.1667, 0.8333, 0.1737], ["C", 0.0, 0.0, 0.1737], ["C", 0.1667, 0.3333, 0.1737], ["C", 0.3333, 0.6667, 0.1737], ["C", 0.3333, 0.1667, 0.1737], ["C", 0.5, 0.5, 0.1737], ["C", 0.6667, 0.8333, 0.1737], ["C", 0.5, 1.0, 0.1737], ["C", 0.6667, 0.3333, 0.1737], ["C", 0.8333, 0.6667, 0.1737], ["C", 0.8333, 0.1667, 0.1737], ["Si", 1.0, 0.5, 0.214], ["Si", 0.1667, 0.8333, 0.214], ["Si", 0.0, 0.0, 0.214], ["Si", 0.1667, 0.3333, 0.214], ["Si", 0.3333, 0.6667, 0.214], ["Si", 0.3333, 0.1667, 0.214], ["Si", 0.5, 0.5, 0.214], ["Si", 0.6667, 0.8333, 0.214], ["Si", 0.5, 1.0, 0.214], ["Si", 0.6667, 0.3333, 0.214], ["Si", 0.8333, 0.6667, 0.214], ["Si", 0.8333, 0.1667, 0.214], ["C", 0.1667, 0.6667, 0.2274], ["C", 0.3333, 0.0, 0.2274], ["C", 0.1667, 0.1667, 0.2274], ["C", 0.3333, 0.5, 0.2274], ["C", 0.5, 0.8333, 0.2274], ["C", 0.5, 0.3333, 0.2274], ["C", 0.6667, 0.6667, 0.2274], ["C", 0.8333, 0.0, 0.2274], ["C", 0.6667, 0.1667, 0.2274], ["C", 0.8333, 0.5, 0.2274], ["C", 0.0, 0.8333, 0.2274], ["C", 0.0, 0.3333, 0.2274], ["H", 0.1667, 0.6667, 0.2501], ["H", 0.3333, 0.0, 0.2501], ["H", 0.1667, 0.1667, 0.2501], ["H", 0.3333, 0.5, 0.2501], ["H", 0.5, 0.8333, 0.2501], ["H", 0.5, 0.3333, 0.2501], ["H", 0.6667, 0.6667, 0.2501], ["H", 0.8333, 0.0, 0.2501], ["H", 0.6667, 0.1667, 0.2501], ["H", 0.8333, 0.5, 0.2501], ["H", 0.0, 0.8333, 0.2501], ["H", 0.0, 0.3333, 0.2501], ["Sr", 0.1584, 0.3815, 0.8781], ["Sr", 0.1912, 0.1043, 0.7735], ["O", 0.6828, 0.3302, 0.6163], ["O", 0.1106, 0.7491, 0.6766], ["Sr", 0.5654, 0.5268, 0.8837], ["O", 0.4905, 0.4909, 0.6164], ["O", 0.7504, 0.559, 0.7882], ["O", 0.8153, 0.821, 0.8484], ["Sn", 0.8157, 0.8253, 0.9391], ["Sr", 0.4421, 0.6107, 0.6564], ["Sr", 0.1885, 0.9269, 0.9199], ["O", 0.2334, 0.0087, 0.7268], ["Sr", 0.4442, 0.6485, 0.7433], ["Sn", 0.1147, 0.067, 0.7025], ["Sn", 0.3364, 0.454, 0.8081], ["O", 0.711, 0.2505, 0.91], ["O", 0.4371, 0.4352, 0.7737], ["O", 0.4905, 0.9804, 0.7374], ["Sr", 0.6728, 0.8401, 0.8027], ["O", 0.4897, 0.9172, 0.8075], ["O", 0.9878, 0.3833, 0.7198], ["O", 0.6677, 0.8331, 0.9646], ["O", 0.0407, 0.4184, 0.8319], ["O", 0.6081, 0.9431, 0.8705], ["Sn", 0.033, 0.5885, 0.706], ["O", 0.8081, 0.5496, 0.8726], ["O", 0.6085, 0.2044, 0.8425], ["O", 0.6643, 0.7599, 0.9055], ["O", 0.9235, 0.1322, 0.8592], ["O", 0.5115, 0.0175, 0.9639], ["O", 0.6806, 0.3438, 0.9652], ["O", 0.0853, 0.2118, 0.6738], ["Sn", 0.5634, 0.1178, 0.8027], ["O", 0.6858, 0.0949, 0.6737], ["O", 0.1887, 0.844, 0.7815], ["O", 0.3656, 0.4829, 0.7031], ["O", 0.8038, 0.1366, 0.6173], ["O", 0.4937, 0.4938, 0.9656], ["O", 0.4416, 0.0286, 0.908], ["Sn", 0.2868, 0.8709, 0.7446], ["O", 0.9313, 0.8735, 0.7737], ["Sr", 0.2538, 0.7538, 0.8294], ["Sn", 0.1564, 0.3771, 0.7031], ["Sn", 0.9679, 0.2172, 0.8205], ["O", 0.22, 0.6752, 0.7298], ["O", 0.4169, 0.8296, 0.6615], ["O", 0.1602, 0.2552, 0.8066], ["Sr", 0.7551, 0.1305, 0.7399], ["O", 0.9162, 0.8989, 0.7016], ["O", 0.8442, 0.1723, 0.9658], ["O", 0.8385, 0.4898, 0.6861], ["Sr", 0.8657, 0.5078, 0.9268], ["O", 0.5336, 0.3229, 0.6688], ["O", 0.1439, 0.5208, 0.6733], ["Sn", 0.5401, 0.1891, 0.9397], ["O", 0.338, 0.5051, 0.9169], ["O", 0.2015, 0.0484, 0.6671], ["O", 0.4372, 0.1928, 0.7893], ["Sn", 0.6481, 0.4652, 0.6996], ["Sr", 0.8942, 0.3231, 0.6526], ["Sn", 0.2026, 0.6998, 0.6435], ["Sr", 0.8222, 0.4383, 0.8299], ["O", 0.3523, 0.1757, 0.9636], ["O", 0.1597, 0.8274, 0.6181], ["O", 0.1677, 0.1953, 0.9183], ["O", 0.1951, 0.6776, 0.9104], ["O", 0.3225, 0.6546, 0.6163], ["O", 0.8076, 0.6387, 0.6163], ["Sn", 0.9971, 0.1855, 0.9402], ["O", 0.3887, 0.4747, 0.8476], ["O", 0.9337, 0.7995, 0.9077], ["O", 0.1693, 0.8334, 0.9648], ["O", 0.6533, 0.595, 0.7308], ["O", 0.6513, 0.8268, 0.6191], ["Sn", 0.82, 0.7931, 0.7368], ["O", 0.0188, 0.525, 0.619], ["O", 0.0155, 0.5081, 0.9658], ["O", 0.0203, 0.3613, 0.9191], ["Sn", 0.7882, 0.9365, 0.8788], ["O", 0.716, 0.2861, 0.7816], ["Sr", 0.4425, 0.0659, 0.6848], ["O", 0.4954, 0.3254, 0.9163], ["Sn", 0.617, 0.9745, 0.6396], ["O", 0.3379, 0.1791, 0.6164], ["O", 0.82, 0.1, 0.7932], ["O", 0.122, 0.2071, 0.7308], ["Sn", 0.3474, 0.3461, 0.9396], ["O", 0.0053, 0.004, 0.6178], ["Sn", 0.1741, 0.1697, 0.6374], ["Sr", 0.4841, 0.8207, 0.9281], ["O", 0.8285, 0.6731, 0.9632], ["O", 0.6891, 0.8631, 0.7487], ["Sn", 0.9654, 0.7095, 0.782], ["O", 0.5871, 0.3099, 0.7291], ["O", 0.3688, 0.6399, 0.7951], ["O", 0.4883, 0.0083, 0.6154], ["O", 0.673, 0.6109, 0.6681], ["Sn", 0.1801, 0.539, 0.9393], ["Sn", 0.9526, 0.7539, 0.8648], ["Sn", 0.6389, 0.4646, 0.6366], ["O", 0.1732, 0.3428, 0.9659], ["Sn", 0.5986, 0.1177, 0.8799], ["O", 0.3373, 0.6663, 0.9663], ["Sn", 0.5931, 0.3821, 0.7682], ["Sr", 0.94, 0.8032, 0.6527], ["O", 0.8506, 0.0182, 0.9173], ["O", 0.987, 0.9995, 0.9635], ["O", 0.9549, 0.6798, 0.7383], ["O", 0.9952, 0.6868, 0.8224], ["O", 0.1631, 0.3287, 0.618], ["O", 0.1602, 0.8696, 0.8646]]}, "definitions": "The barrier for holes is the channel's valence edge less the insulator's, and that for electrons is the insulator's conduction edge less the channel's. By our own rule, the glass's valence edge passes over one filled level for every 20 anions, which in oxides usually puts it 0.2 to 0.7 eV under the highest, and with nitrogen can put it further. Its conduction edge passes over up to as many empty levels that are spread over fewer than ten atoms.", "run_times": ["r²SCAN and HSE06 on the channel's crystal (8 atoms): 8 s on 16 vCPUs (Intel Xeon).", "melt, quench and vibrations of the glass with PET-MAD, 6 runs (104 atoms): 1,438 to 1,972 s each on 4 vCPUs (AMD EPYC).", "r²SCAN relaxation of the glass in the DFT code, 6 runs (104 atoms): 246 to 661 s each on 16 vCPUs (Intel Xeon).", "levels of the glass in the DFT code, once with HSE06 and twice with dielectric-dependent PBE0, 6 runs (104 atoms): 489 to 994 s each on 16 vCPUs (Intel Xeon).", "melt and quench of the insulator on the channel with PET-MAD, 10 runs (279 atoms): 1,018 to 1,504 s each on 16 vCPUs (AMD EPYC).", "r²SCAN relaxation of the stack in the DFT code, 10 runs (375 atoms): 306 to 969 s each on 16 vCPUs (Intel Xeon)."]}